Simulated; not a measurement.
{"formula": "La3CoTe", "space_group": "P6_3/m", "property": "magnetocrystalline anisotropy and orbital moments", "method": {"name": "r²SCAN with spin–orbit coupling, in the projected form, by second variation, summed by tetrahedra", "program": "dft", "known_error": "On 20 ferromagnetic metals in our tests, given their measured structures and orders, it had the measured easy direction for 16 and the anisotropy constant within a factor of two for 10, but another order can reverse its sign. r²SCAN has no unique form for spins that can tilt. On 60 random magnets with small cells, in the DFT code but with smearing, older PAW data and coarser k-meshes, the spin–orbit part in its multicollinear form, which we trust less, differed from the projected form's by a median of 21%, and had the other sign for 6. In the projected form, second variation came within 10% of self-consistent runs for 56 of the 58 of those that had both."}, "notes": ["These values belong to the calculated collinear order, which may well not be the real one, and another order would have others.", "The anisotropy is for 0 K, and includes the dipolar energy. We haven't tested the orbital moments against measurements.", "The remaining notes are on the crystal's structure and ground state.", "r²SCAN+rVV10 can give a metal moments that are too large, or that the real one lacks, and can choose the wrong order."], "caution": "The crystal's structure or ground state is in some doubt; see the notes after the results.", "structure": {"cell": {"a": 8.466, "c": 4.616}, "sites": [["La", "6h", 0.3549, 0.0745, 0.25], ["Co", "2a", 0, 0, 0.25], ["Te", "2c", "1/3", "2/3", 0.25]], "relaxed_in": "r²SCAN+rVV10", "starting_structure": "a calculated one from the Alexandria database"}, "values": {"anisotropy_constant_MJ_per_m3": -0.91, "anisotropy_energy_meV_per_magnetic_atom": -0.81, "easy_plane_at_right_angles_to": "c", "direction_is_clear_of_the_k_point_error": true, "field_that_turns_it_out_of_the_plane_T": 10, "spin_magnetisation_T": 0.23, "orbital_moments_μB": {"spins along c": {"La": -0.012, "Co": 0.052}, "spins along [0.48 1 0]": {"La": -0.014, "Co": 0.063}}}, "ground_state": {"method": "r²SCAN+rVV10", "program": "dft", "energy_above_hull_meV_per_atom": 50, "magnetic_order": "ferromagnetic"}, "notes_on_the_results": {"notes": ["Spin–orbit coupling is added to the collinear state by second variation. In r²SCAN the spin moments within atomic spheres are La 0.12, Co 1.41 μB.", "The spins lie in the plane at right angles to c. Along c they cost 0.81 meV per magnetic atom more, so K = −0.91 MJ/m³, to within about 0.01 from the k-points and how they are summed.", "In meV per magnetic atom, the energy along [0.48 1 0] less that along c is made of −0.82 from spin–orbit coupling in second variation with smearing, −0.01 from removing the smearing and +0.02 from the dipolar fields between the atoms (without a sample's shape). Half the change in each element's spin–orbit energy is La −0.51, Co −0.21, Te −0.06. That splits what two elements cause together equally between them, and would add up to the first part if second order were exact.", "Orbital moments are means over a site's atoms, projected on orthogonalised (Löwdin) atomic orbitals, in second variation, and positive where parallel to the atom's spin.", "It counts as an easy plane, so no magnetic hardness is given.", "The dipolar part is summed over the spin density of the run without spin–orbit coupling. It leaves out each atom's field on itself, taking an atom to be all the points that lie nearest to it. With touching spheres as the atoms, it would be +0.03 meV per magnetic atom, in place of +0.02.", "In its projected form, r²SCAN sees the spin density only along the direction that is being tested, so a tilt of the spins away from that direction has no exchange field.", "The finest k-mesh has 1,200 points. The directions' energies are summed on it by tetrahedra, which have no smearing but converge more slowly with the k-mesh. The density, the spin and orbital moments and the elements' shares have a Gaussian smearing of 0.1 eV. The PAW data and the cutoff, of 561 eV, are the defaults of the DFT code.", "The remaining notes are on the crystal's structure and ground state.", "The crystal's relaxation moved far from the starting structure.", "The crystal's relaxation began in space group P2_1/m with 10 atoms in the primitive cell, and ended within 0.03 Å of the higher symmetry of space group P6_3/m.", "The crystal lies 50 meV per atom above another structure of this formula, one built by analogy with a form of La₃CoSb, in space group Pnma."]}, "run_times": {"this_property": ["r²SCAN single point (10 atoms, 150 k-points, spin-polarised): 72 s on 8 vCPUs (Intel Xeon).", "NumPy and SciPy, dipolar sum over the spin density: 7 s on 8 vCPUs (Intel Xeon).", "r²SCAN single point with force-theorem magnetic anisotropy, continued from the converged state (10 atoms, 150 k-points, 1,200-point k-mesh for the non-self-consistent bands, spin-polarised): 7.5 min on 8 vCPUs (Intel Xeon).", "Together these used 70 vCPU-minutes."]}}